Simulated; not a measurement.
{"material": "Sc3RhC4", "space_group": "Immm (71)", "method": "Plane-wave PAW DFT in our DFT code, on a perfect, fully ordered crystal, which may really be disordered, or stable only at another pressure or temperature. The main method, r²SCAN, relaxed it at 0 K within its space group, and searched its primitive cell for a lower electronic or magnetic state. Its Fermi surface is in r²SCAN, PBEsol, LAK (the meta-GGA of Lebeda, Aschebrock and Kümmel), HSE06 and r²SCAN with spin–orbit coupling, all from that structure and any moments, with no further search. Spin–orbit coupling is left out unless it's named. The interpolated bands were cut into sheets at a row of energies, for a thermal mean at 295 K, and Chambers's formula was summed over the electrons' semiclassical orbits on them, without magnetic breakdown. Except in any section on phonons, the scattering isn't calculated. Every state is assumed to have either the same mean free path λ or the same relaxation time, whose size then cancels from the weak-field Hall coefficient.", "definitions": "The Hall tensor R is that of E = (R B) × J, and is negative for electrons. Its mean is a third of its trace. The Hall density is 1/|eR|, from that mean, and counts the carriers only for a single round pocket. ρλ is the resistivity times an equal path, and its mean is that of the mean conductivity. The Hall mobility is the size of the mean R over the mean resistivity, so in an anisotropic metal it mixes directions. It's left out where the anisotropy is extreme, or puts it above the mobility for every choice of axes. The ballistic conductance is per area of the named plane. x lies along a, y in the plane of a and b, and z at right angles to both.", "tests": "Our tests, as shares of a Hall tensor's largest component (or of 0.5e-10 m³/C, if that is more), for assumed scattering: in the main method, finer meshes and sheets moved about 4,000 metals' tensors at 0 K by a median 0.3%, about one in 100 by over 10%, and the worst by 56%. Our own sum over the triangles stands in for the orbits where the usual sheets failed, where ρλ differs over tenfold between directions, or where the tensors at 0 and 295 K lie very far apart. In PBEsol, VASP with BoltzTraP2 repeated 131 cells of up to 8 atoms within a median 2.5% for equal paths and 5% for equal times, though a tenth were over about 20% off, and the worst 73%. The finer settings moved the mean transverse magnetoresistance at 100 T nm by a median 0.3% of itself and up to 20%, where it's over 0.001%. HSE06's k-mesh is twice as coarse as the others', and neither it nor the phonons' meshes were tested.", "lab_check": "Our Hall coefficients missed their lab check, which was fixed beforehand for equal paths. In 15 nonmagnetic compounds at room temperature, two of them silicides and none an aluminide, the main method's differed from the measured ones by a median 59%, with one sign wrong, and 5 of 14 elements' signs were wrong too. For equal times the compounds' differed by 57%, with no sign wrong. With the phonons' own scattering they differed by 39%, with no sign wrong, in the 14 that gave a value. Most of the measurements are of films or were read off figures, and three doubtful ones were left out. Other studies of three of our worst misses, which we looked for only afterwards, differ from those used by up to tenfold and lie nearer to ours, so these figures may overstate our errors up to twofold.", "series": ["Crystals in Immm with 4 C, 1+2 Sc and 1 X in the primitive cell: Hall coefficients"], "doubts": ["Some of these results are doubtful; see the notes after them."], "with_the_phonons'_scattering": {"method": "The linearised Boltzmann equation was solved at 295 K, at each functional's own 0 K lattice and without spin–orbit coupling, with harmonic phonons and their couplings from density-functional perturbation theory. It leaves out thermal expansion, anharmonicity, defects and all other scattering. The mean free path is ρλ over the resistivity, averaged over three axes.", "no_result": {"r²SCAN": "Its harmonic phonons have imaginary modes, of up to 16i meV, beside which the scattering has no converged value."}}, "Hall_coefficient_at_295_K_for_assumed_scattering_1e-10_m3_C": {"r²SCAN": {"equal_mean_free_paths": {"field along a": -3.49, "field along b": 6.77, "field along c": 3.03, "mean": 2.1}, "equal_relaxation_times": {"field along a": 0.423, "field along b": 5.04, "field along c": 3.12, "mean": 2.86}}, "PBEsol": {"equal_mean_free_paths": {"field along a": -3.04, "field along b": 1.94, "field along c": 2.4, "mean": 0.431}, "equal_relaxation_times": {"field along a": 1.96, "field along b": 3.04, "field along c": 2.77, "mean": 2.59}}, "LAK": {"equal_mean_free_paths": {"field along a": -3.55, "field along b": 6.75, "field along c": 3.05, "mean": 2.08}, "equal_relaxation_times": {"field along a": 0.302, "field along b": 5.47, "field along c": 3.15, "mean": 2.98}}, "HSE06": {"equal_mean_free_paths": {"field along a": -4.32, "field along b": 6.12, "field along c": 2.93, "mean": 1.57}, "equal_relaxation_times": {"field along a": 2.1, "field along b": 6.14, "field along c": 3.08, "mean": 3.77}}, "r²SCAN with spin–orbit coupling": {"equal_mean_free_paths": {"field along a": -3.41, "field along b": 6.69, "field along c": 3.06, "mean": 2.11}, "equal_relaxation_times": {"field along a": 0.419, "field along b": 5.04, "field along c": 3.26, "mean": 2.91}}}, "its_mean_for_equal_paths": {"sign": "All 5 methods with a value have it positive, though they share that assumption.", "range_across_methods_1e-10_m3_C": 1.68, "as_percent_of_their_mean_size": 100.0}, "from_that_mean": {"r²SCAN": {"sign": "as of holes", "Hall_density_1e22_per_cm3": 2.97, "Hall_density_per_atom": 0.344, "Hall_mobility_for_each_nm_of_path_cm2_V_s": 1.18}, "PBEsol": {"sign": "as of holes", "Hall_density_1e22_per_cm3": 14.5, "Hall_density_per_atom": 1.68, "Hall_mobility_for_each_nm_of_path_cm2_V_s": 0.255}, "LAK": {"sign": "as of holes", "Hall_density_1e22_per_cm3": 3.0, "Hall_density_per_atom": 0.348, "Hall_mobility_for_each_nm_of_path_cm2_V_s": 1.16}, "HSE06": {"sign": "as of holes", "Hall_density_1e22_per_cm3": 3.97, "Hall_density_per_atom": 0.46, "Hall_mobility_for_each_nm_of_path_cm2_V_s": 0.847}, "r²SCAN with spin–orbit coupling": {"sign": "as of holes", "Hall_density_1e22_per_cm3": 2.95, "Hall_density_per_atom": 0.342, "Hall_mobility_for_each_nm_of_path_cm2_V_s": 1.18}}, "by_band_in_r²SCAN_for_equal_paths": {"about": "The bands near the Fermi level, upwards in energy, but for those with next to no part. Two that a screw axis sticks together on a face of the zone count as one.", "bands": [{"percent_of_the_conductivity": 4.5, "part_of_the_mean_Hall_coefficient_1e-10_m3_C": 1.9}, {"percent_of_the_conductivity": 54.7, "part_of_the_mean_Hall_coefficient_1e-10_m3_C": 0.541}, {"percent_of_the_conductivity": 40.8, "part_of_the_mean_Hall_coefficient_1e-10_m3_C": -0.344}]}, "magnetoresistance": {"about": "The rise of the resistivity in a field, in % and to no finer than 0.001, for equal paths. It depends only on the field times the path. A mean is over fields and currents along x, y and z. These values have no lab check.", "transverse_mean": {"r²SCAN": {"100 T nm": 0.67, "1000 T nm": 27.0}, "PBEsol": {"100 T nm": 0.82, "1000 T nm": 31.0}, "LAK": {"100 T nm": 0.64, "1000 T nm": 26.0}, "HSE06": {"100 T nm": 0.59, "1000 T nm": 25.0}, "r²SCAN with spin–orbit coupling": {"100 T nm": 0.62, "1000 T nm": 27.0}}, "longitudinal_mean": {"r²SCAN": {"100 T nm": 0.17, "1000 T nm": 4.2}, "PBEsol": {"100 T nm": 0.24, "1000 T nm": 5.2}, "LAK": {"100 T nm": 0.17, "1000 T nm": 4.1}, "HSE06": {"100 T nm": 0.18, "1000 T nm": 5.1}, "r²SCAN with spin–orbit coupling": {"100 T nm": 0.14, "1000 T nm": 4.1}}, "in_r²SCAN_at_100_T_nm": {"field along x": {"current along x": 0.04, "current along y": 0.33, "current along z": 0.74}, "field along y": {"current along x": 0.028, "current along y": 0.05, "current along z": 0.81}, "field along z": {"current along x": 0.2, "current along y": 1.9, "current along z": 0.42}}}, "Fermi_surface": {"r²SCAN": {"rho_lambda_1e-16_ohm_m2": {"along a": 14.0, "along b": 11.6, "along c": 93.2, "mean": 17.9}, "mean_speed_1e5_m_s": 4.56, "ballistic_conductance_1e15_S_m2": {"(001)": 0.119, "(100)": 0.49, "(010)": 0.544, "(110)": 0.498, "(101)": 0.474, "(011)": 0.518, "(111)": 0.488}}, "PBEsol": {"rho_lambda_1e-16_ohm_m2": {"along a": 13.1, "along b": 11.3, "along c": 79.6, "mean": 16.9}, "mean_speed_1e5_m_s": 4.19, "ballistic_conductance_1e15_S_m2": {"(001)": 0.135, "(100)": 0.523, "(010)": 0.563, "(110)": 0.525, "(101)": 0.507, "(011)": 0.536, "(111)": 0.515}}, "LAK": {"rho_lambda_1e-16_ohm_m2": {"along a": 14.0, "along b": 11.8, "along c": 93.9, "mean": 18.0}, "mean_speed_1e5_m_s": 4.66, "ballistic_conductance_1e15_S_m2": {"(001)": 0.119, "(100)": 0.491, "(010)": 0.54, "(110)": 0.495, "(101)": 0.475, "(011)": 0.514, "(111)": 0.485}}, "HSE06": {"rho_lambda_1e-16_ohm_m2": {"along a": 12.9, "along b": 13.3, "along c": 116.0, "mean": 18.6}, "mean_speed_1e5_m_s": 5.59, "ballistic_conductance_1e15_S_m2": {"(001)": 0.105, "(100)": 0.517, "(010)": 0.501, "(110)": 0.487, "(101)": 0.5, "(011)": 0.474, "(111)": 0.476}}, "r²SCAN with spin–orbit coupling": {"rho_lambda_1e-16_ohm_m2": {"along a": 14.0, "along b": 11.8, "along c": 92.9, "mean": 18.0}, "mean_speed_1e5_m_s": 4.51, "ballistic_conductance_1e15_S_m2": {"(001)": 0.119, "(100)": 0.489, "(010)": 0.537, "(110)": 0.496, "(101)": 0.474, "(011)": 0.512, "(111)": 0.486}}}, "at_0_K": {"Hall_coefficient_1e-10_m3_C": {"r²SCAN": {"equal_mean_free_paths": {"field along a": -3.57, "field along b": 6.88, "field along c": 3.04, "mean": 2.12}, "equal_relaxation_times": {"field along a": 0.242, "field along b": 5.03, "field along c": 3.11, "mean": 2.79}}}, "largest_change_of_a_component_with_finer_meshes_and_sheets_in_r²SCAN": {"equal_mean_free_paths": {"1e-10_m3_C": 0.011, "percent_of_the_largest_component": 0.2}, "equal_relaxation_times": {"1e-10_m3_C": 0.013, "percent_of_the_largest_component": 0.3}}}, "second_code": {"method": "VASP 6.6.1's PBEsol bands on the same structure, interpolated by BoltzTraP2 and summed at 295 K by our own code. That interpolation converges slowly where bands cross, so its values on a coarser mesh are given too.", "Hall_coefficient_1e-10_m3_C_from_9072_distinct_k_points": {"equal_mean_free_paths": {"field along a": -3.03, "field along b": 1.93, "field along c": 2.38, "mean": 0.429}, "equal_relaxation_times": {"field along a": 2.04, "field along b": 2.97, "field along c": 2.71, "mean": 2.58}}, "Hall_coefficient_1e-10_m3_C_from_3816_distinct_k_points": {"equal_mean_free_paths": {"field along a": -2.93, "field along b": 1.91, "field along c": 2.38, "mean": 0.455}, "equal_relaxation_times": {"field along a": 2.01, "field along b": 2.96, "field along c": 2.81, "mean": 2.59}}, "largest_difference_from_dft's_PBEsol_as_percent_of_its_largest_component": {"equal_mean_free_paths": 0.5, "equal_relaxation_times": 2.7}}, "copper_calculated_likewise": {"Hall_coefficient_at_295_K_1e-10_m3_C": {"with_the_phonons'_scattering": {"r²SCAN": -0.399, "PBEsol": -0.389, "RPBE": -0.477}, "equal_mean_free_paths": {"r²SCAN": -0.357, "PBEsol": -0.358, "LAK": -0.35, "HSE06": -0.375}, "equal_relaxation_times": {"r²SCAN": -0.452, "PBEsol": -0.453, "LAK": -0.444, "HSE06": -0.472}}, "transverse_magnetoresistance_at_100_T_nm_percent": {"r²SCAN": 0.027, "PBEsol": 0.027, "LAK": 0.027, "HSE06": 0.028}}, "structure_in_r²SCAN": {"conventional_cell": {"lengths_A": [3.3966, 4.4693, 12.2107], "angles_deg": [90.0, 90.0, 90.0]}, "primitive_vectors_A": [[-1.6983, 2.2347, 6.1053], [1.6983, -2.2347, 6.1053], [1.6983, 2.2347, -6.1053]], "fractional_sites": [["Sc", 0.0, 0.0, 0.0], ["Sc", 0.3109, 0.8109, 0.5], ["Sc", 0.6891, 0.1891, 0.5], ["Rh", 0.5, 0.5, 0.0], ["C", 0.7107, 0.3713, 0.3393], ["C", 0.032, 0.3713, 0.6607], ["C", 0.968, 0.6287, 0.3393], ["C", 0.2893, 0.6287, 0.6607]]}, "notes_on_the_results": {"doubts": ["In HSE06 the program warned of a possible lower state, with a gap or unpaired spins, though true metals can get that warning too. None was searched for.", "Its lattice has imaginary harmonic phonons at 295 K in r²SCAN, of up to 16i meV. Whether the real crystal keeps this structure wasn't calculated.", "For a field along at least one axis, the Hall coefficient's sign depends on the scattering.", "In r²SCAN its ρλ differs 8-fold between directions, so a polycrystal's Hall coefficient can lie far from this mean."]}, "run_times": ["relaxation of the crystal in our DFT code, with no result as it ran out of memory: 456 s on 32 vCPUs (AMD EPYC).", "r²SCAN relaxation of the crystal, with a search for lower electronic states, in our DFT code (8 atoms): 79 s on one H100.", "r²SCAN Fermi sheets at 295 K, with their orbits in a magnetic field, in our DFT code (8 atoms): 92 s on 16 vCPUs (AMD EPYC).", "r²SCAN Fermi sheets at 0 K, with their orbits in a magnetic field, in our DFT code, 2 runs (8 atoms): 79 to 85 s each on 16 vCPUs (AMD EPYC, Intel Xeon).", "PBEsol Fermi sheets at 295 K, with their orbits in a magnetic field, in our DFT code (8 atoms): 56 s on 16 vCPUs (AMD EPYC).", "LAK Fermi sheets at 295 K, with their orbits in a magnetic field, in our DFT code (8 atoms): 207 s on 16 vCPUs (AMD EPYC 9755).", "HSE06 Fermi sheets at 295 K, with their orbits in a magnetic field, in our DFT code (8 atoms): 207 s on 16 vCPUs (AMD EPYC).", "r²SCAN with spin–orbit coupling Fermi sheets at 295 K, with their orbits in a magnetic field, in our DFT code (8 atoms): 608 s on 16 vCPUs (Intel Xeon).", "r²SCAN phonons and their Hall coefficient, in our DFT code (8 atoms): 10,398 s on 32 vCPUs (Intel Xeon)."]}